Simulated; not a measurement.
{"formula": "Sc2AuSi3", "space_group": "Fmmm", "property": "orbital make-up of the electronic states", "method": {"name": "r²SCAN, with Löwdin's projections of the states", "program": "our DFT code", "known_error": "In our tests on 61 crystals, our DFT code and VASP agreed within 0.05 eV on a centre and 1 point on a share nine times in ten, but another choice of orbitals often changes a share by 10 to 60% of itself, and typically moves a centre by 0.1 eV, or by 0.3 for an early metal's d and 0.7 for a metal's p."}, "notes": ["Our DFT code projects the states on free atoms' orbitals, made orthogonal by Löwdin's method, and our own script averages over energy, so counts and shares are approximate.", "A shell's centre is the mean energy of the middle 80% of its filled states, over all its element's atoms, and its marks are the means around their 10% and 90% points. Its count includes its share of the bonds, so a formally empty shell has one too.", "Energies are from the Fermi level, and states are counted down to −12 eV, or −17 for Sc 3d and Si 3p. A shell may have gaps between its marks, so its centre is a mean and needn't be a level. Weight in a distant band can pull a mark far out, and the centre too.", "Densities of states are of both spins, and are converged to about 5%, except beside narrow peaks and in dips. Those at the Fermi level are averaged over about 0.1 eV, so beside a steep edge they take in its tail.", "The rest of the states lies in shells that aren't named, such as most elements' outer s, or in no orbital, as between the atoms. Most metals' empty p shells aren't projected on, so their neighbours' counts and shares take in part of that weight.", "The d shell of Sc is wide enough to take in part of the neighbours' states, so its weight in the filled states and at the Fermi level can be too high.", "These states are calculated without spin–orbit coupling, which would split Au 5d."], "structure": {"cell": {"a": 7.619, "b": 8.007, "c": 13.919}, "sites": [["Sc", "8f", 0.25, 0.25, 0.25], ["Sc", "8g", 0.2412, 0, 0], ["Au", "8i", 0, 0, 0.3329], ["Si", "8i", 0, 0, 0.1635], ["Si", "16m", 0, 0.2467, 0.0819]], "relaxed_in": "r²SCAN", "starting_structure": "a calculated one from the Alexandria database"}, "values": {"filled_shells": {"Sc 3d": {"electrons_per_atom": 2.0, "centre_eV": -2.28, "lower_mark_eV": -7.2, "upper_mark_eV": -0.3}, "Au 5d": {"electrons_per_atom": 9.5, "centre_eV": -6.48, "lower_mark_eV": -7.9, "upper_mark_eV": -4.7}, "Si 3p": {"electrons_per_atom": 3.2, "centre_eV": -4.38, "lower_mark_eV": -8.6, "upper_mark_eV": -1.6}}, "states_at_the_fermi_level_per_eV_per_atom": 0.33, "mean_states_per_eV_per_atom_in_ranges_from_the_fermi_level": {"−1.5 to 0 eV": 0.33, "−0.3 to 0 eV": 0.31, "0 to 0.3 eV": 0.43, "0 to 1.5 eV": 0.52}, "shares_at_the_fermi_level_percent": {"Sc 3d": 70, "Si 3p": 13, "Au 5d": 3, "the rest": 14}, "states_at_the_fermi_level_per_eV_per_atom_of_its_element": {"Sc 3d": 0.7, "Au 5d": 0.068, "Si 3p": 0.085}}, "ground_state": {"method": "r²SCAN", "program": "our DFT code", "energy_above_hull_meV_per_atom": 39, "magnetic_order": "none"}, "notes_on_the_results": {"notes": ["Within 1.5 eV of the Fermi level the density of states, per eV and atom and averaged over about 0.1 eV, is highest (0.89) at +1.25 eV. Within 1.5 eV of the Fermi level it is lowest (0.20) at +0.50 eV."]}, "run_times": {"this_property": ["Our DFT code, r²SCAN single point with density of states (12 atoms, 7×7×7 k-mesh, 13×13×13 k-mesh for the density of states): 29 s on 16 vCPUs (AMD EPYC)."]}}